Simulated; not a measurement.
{"formula": "Ca4MgIn5", "space_group": "P4/mmm", "property": "plasma frequency and Fermi velocity", "method": {"name": "r²SCAN", "program": "The DFT code and BoltzTraP2 26.3.1", "known_error": "In our tests on 28 metals, its plasma frequencies missed the measured ones by 13% in the median and were mostly too high, most of all in the magnets Fe and FeSn, at 1.7 and 2.6 times the measured."}, "notes": ["BoltzTraP2 interpolated the bands from 210 irreducible k-points. The sums over the Fermi surface are at 300 K, without spin–orbit coupling. The plasma frequency is Drude's, unscreened. All electrons are taken to have one mean free path λ, which isn't calculated. Correlations that make electrons heavier are left out."], "values": {"plasma_frequency_eV": 5.54, "rms_fermi_velocity_1e5_m_per_s": 8.84, "resistivity_times_mean_free_path_1e-16_ohm_m2": 14.9, "lowest_plasma_frequency_eV": 4.82, "highest_plasma_frequency_eV": 5.87, "resistivity_times_mean_free_path_along_best_axis_1e-16_ohm_m2": 13.6, "resistivity_times_mean_free_path_along_worst_axis_1e-16_ohm_m2": 18.4}, "structure": {"cell": {"a": 3.726, "c": 19.491}, "sites": [["Ca", "2g", 0, 0, 0.1907], ["Ca", "2g", 0, 0, 0.3979], ["Mg", "1a", 0, 0, 0], ["In", "1d", 0.5, 0.5, 0.5], ["In", "2h", 0.5, 0.5, 0.0846], ["In", "2h", 0.5, 0.5, 0.2962]], "relaxed_in": "r²SCAN", "starting_structure": "a calculated one from the Alexandria database"}, "ground_state": {"method": "r²SCAN", "program": "dft", "energy_above_hull_meV_per_atom": 46, "magnetic_order": "none"}, "notes_on_the_results": {"notes": ["The plasma frequency is 5.87 eV in the ab plane and 4.82 along c, with a root mean square of 5.54. On their own k-mesh, these sums have 0.41 states per eV and atom at the Fermi level.", "The resistivity times λ is 13.6 × 10⁻¹⁶ Ω m² in the ab plane and 18.4 along c, with a harmonic mean of 14.9."]}, "run_times": {"this_property": ["r²SCAN single point with band energies (10 atoms, 162 k-points, bands at 45 k-points): 23 s on 4 vCPUs (AMD EPYC).", "r²SCAN single point with band energies, 4 runs (10 atoms, 162 k-points): from 9 s (bands at 100 k-points) to 34 s (bands at 320 k-points) on 16 vCPUs (AMD EPYC), summing to 88 s.", "BoltzTraP2, band interpolation and Boltzmann transport, 3 runs (10 atoms): from 16 s (10 bands, 45 irreducible k-points) to 22 s (11 bands, 210 irreducible k-points) on 4 vCPUs (AMD EPYC), summing to 56 s.", "Together these used 29 vCPU-minutes."]}}